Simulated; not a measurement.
{"formula": "SnTe3O8", "space_group": "Ia-3", "property": "point defect", "of": {"defect": "N on O's site", "site": ["O", "16c", 0.1662, 0.1662, 0.1662]}, "method": {"name": "HSE06 supercell at one k-point, with the atoms held where r²SCAN left them after a search in PBEsol, and corrected for its size", "program": "VASP 6.6.1, with our DFT code for the band gap and the permittivities, and pydefect 0.10.1 for the correction"}, "notes": ["Only the nearest neighbours are listed, so longer bonds may be left out.", "The remaining notes are on the crystal's structure and ground state.", "The gap in r²SCAN is typically 20 to 30% too narrow, by our tests."], "caution": "Some of these results are doubtful; see the notes after them.", "values": {"host_band_gap_eV": 4.65, "stable_charges": null, "transition_levels": [{"charges": "+3/+2", "above_valence_band_eV": 1.56, "below_conduction_band_eV": 3.09}, {"charges": "+2/-1", "above_valence_band_eV": null, "below_conduction_band_eV": null}]}, "structure": {"cell": {"a": 11.256}, "sites": [["Sn", "8a", 0, 0, 0], ["Te", "24d", 0.2024, 0, 0.25], ["O", "16c", 0.1662, 0.1662, 0.1662], ["O", "48e", 0.0674, 0.1391, 0.5966]], "relaxed_in": "r²SCAN", "starting_structure": "a measured one from the Crystallography Open Database"}, "ground_state": {"method": "r²SCAN", "program": "our DFT code", "energy_above_hull_meV_per_atom": 0, "magnetic_order": "none"}, "notes_on_the_results": {"notes": ["Charges from +3 to −1 were calculated, in a supercell of 48 atoms whose images lie 9.7 Å apart. There, at one mean-value k-point, away from Γ, VASP relaxed 19 defect structures with PBEsol, and then, with r²SCAN, the best at each charge that the defect held. A relaxation stops, often at its first step in the second functional, once it is predicted to gain under 4 meV more in the first or 8 meV in the second, and that gain is counted. One that runs out of steps may have up to 50 meV left. The size correction (after Kumagai and Oba) uses a static permittivity of 64. Of two sites it is on the one that is lowest at a charge of −1, by 0.44 eV in PBEsol. Its other charges were started only there, and on another site its levels may differ.", "VASP then ran HSE06 on five of the defect's structures and on the perfect cell, with the atoms held. Those are the states that were stable in r²SCAN or might become so, and the hybrid hasn't tested any other charge. The valence-band top is the perfect cell's highest level, moved by r²SCAN's step from its k-point to the true top, and the gap of 4.7 eV is HSE06's by our DFT code. These values leave out spin–orbit coupling, which narrows the ground state's gap by 0.05 eV.", "The study in r²SCAN has these doubts. The closed shell at a charge of +1 came out unstable beside a stable open one, from whose structure it wasn't started. So a lower form or spin of it may have been missed, and its energy and levels aren't settled. The hybrid ran only on its structures, so a level beside a charge of +1 isn't settled here either.", "As the Fermi level rises through the gap, the defect's charge seems to go from +3 to +2, then −1. (+3/+2) lies 1.56 eV above the valence-band top and 3.09 eV below the conduction-band bottom. (+2/−1) isn't settled, and came out 1.68 eV above the valence-band top and 2.97 eV below the conduction-band bottom. It takes more than one electron at once (negative U), and there the charge +1 lies 0.73 eV higher and 0 lies 0.21 eV higher.", "Counting from the valence-band top, the study from r²SCAN's energies, in the same gap, has (+3/+2) at 1.53 eV; (+2/−1) at 1.63 eV. Not all of that study's levels are settled.", "At a charge of −1, it has 3 Te at 2.05 Å and 3 O at 2.58 Å, where O had 3 Te at 2.13 Å and 3 O at 2.58 Å. At a charge of +2, with one unpaired electron and 86% of the atoms' spin on one N and one O, it has 1 O at 1.29 Å and 1 Te at 2.12 Å, where O had 3 Te at 2.13 Å and 3 O at 2.58 Å (of which 2 Te are now 2.49 to 3.74 Å away and 2 O are now 3.26 to 3.43 Å away), and lies 1.4 Å off the site, and one Te atom has moved 0.7 Å off its site. At a charge of +3, it has 1 O at 1.20 Å and 1 Te at 2.22 Å, where O had 3 Te at 2.13 Å and 3 O at 2.58 Å (of which 2 Te are now 2.87 to 3.56 Å away and 2 O are now 3.04 to 3.55 Å away), and lies 1.4 Å off the site, and one Te atom has moved 0.9 Å off its site.", "At a charge of +3, HSE06 leaves a force of 1.1 eV/Å, net of any in the perfect cell, on an atom, so that state might gain up to some tenths of an eV by relaxing.", "HSE06 often makes so wide a gap too narrow, by a few tenths of an eV or, in the widest, by over 2 eV, so levels may lie further from one edge or both than is given, and one just inside the true gap may be missed."], "on_the_method": {"known_error": "Only two deep acceptors' levels were checked, which were 0.06 and 0.13 eV deeper than measured."}}, "run_times": {"this_property": ["Our DFT code, r²SCAN single point (48 atoms, 3×3×3 k-mesh): 22 s on 4 vCPUs (Intel Xeon).", "Our DFT code, HSE06 single point (48 atoms, 2×2×2 k-mesh): 2.0 min on 16 vCPUs (Intel Xeon).", "Our DFT code, r²SCAN single point with band energies (48 atoms, 3×3×3 k-mesh, bands at 4 k-points): 21 s on 16 vCPUs (AMD EPYC).", "Our DFT code, r²SCAN DFPT Γ-point phonons, permittivity and Born charges with their ground state (48 atoms, 3×3×3 k-mesh, further k-points of its own for the field's response): 3.2 min on 16 vCPUs (AMD EPYC).", "pydefect, finite-size charge corrections, 25 runs: 2 to 3 s each on 4 vCPUs, summing to 61 s.", "Its runs, timed or not, include those on the perfect crystal, and the semilocal search for the defect's structures."]}}